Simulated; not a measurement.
{"formula": "KBaUBr6", "space_group": "P-31c", "property": "magnetic ground state among collinear orders", "method": {"name": "r²SCAN+U (U = 1 eV on uranium)", "program": "dft", "known_error": "On oxides and halides of Ce and uranium we have tested it on only two measured magnets, which are too few to give its error."}, "notes": ["The moments are spins alone, and a site's is that within a sphere whose radius is about 0.4 of its atom's shortest bond.", "The values with spin–orbit coupling rest on a further run, with no atom moved and the spins started along c. All the others leave it out. A small change in an actinide's spin doesn't show that the coupling matters little.", "The moments on uranium are the spins alone, without the orbital moment, which opposes the spin and is usually as large or larger. The real moments on uranium, and their order, may be quite different, or they may vanish.", "This is the lowest state found from seven collinear starts.", "In our tests on UO₂, CeO₂ and CeF₃, the gap in r²SCAN+U was about 1 to 3 eV too narrow (against the measured gaps in Chen and Kaltsoyannis, J. Phys. Chem. C 126, 11426, 2022; Lukens et al., Chemical Science, 2023; and Itoh et al., Journal of Luminescence, 2009).", "With spin–orbit coupling a gap in r²SCAN+U is usually too narrow, so it needn't be nearer the real one than the gap without."], "caution": "Some of these results are doubtful; see the notes after them.", "values": {"magnetic_order": "ferromagnetic", "kind_of_order_is_decided_in_this_method": false, "net_moment_μB_per_formula_unit": 3.0, "magnetisation_T": 0.093, "site_moments_μB": {"U": 2.79}, "with_spin_orbit": {"sizes_of_spin_moments_μB": {"U": 2.68}, "net_spin_moment_μB_per_formula_unit": 2.9}, "without_it_on_the_same_k_points": {"sizes_of_spin_moments_μB": {"U": 2.79}, "net_spin_moment_μB_per_formula_unit": 3.0}}, "structure": {"cell": {"a": 8.055, "c": 13.403}, "sites": [["K", "2b", 0, 0, 0], ["Ba", "2c", "1/3", "2/3", 0.25], ["U", "2d", "2/3", "1/3", 0.25], ["Br", "12i", 0.0282, 0.3698, 0.6272]], "relaxed_in": "r²SCAN+U (U = 1 eV on uranium)", "starting_structure": "a calculated one from the Alexandria database"}, "ground_state": {"method": "r²SCAN+U", "program": "dft", "energy_above_hull_meV_per_atom": 56}, "notes_on_the_results": {"notes": ["The magnetic order is undecided, since the lowest states are too close to rank with confidence. One of them has opposed spins and no net moment, and the values are for another. The spins lie 8.1 Å or more apart and hardly couple, so they would be paramagnetic at all but the lowest temperatures.", "The electrons with a U may settle in several states, and this is the lowest that a search found in this cell. A run that starts from free atoms' orbitals, with high parallel spins, ends instead in a metal. That lies 83 meV per atom above the lowest state that a search of the orbitals finds, with both on a starting guess that a learned potential had relaxed and DFT hadn't."]}}